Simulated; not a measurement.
{"formula": "Mg2InSbN4", "space_group": "Pmn2_1", "property": "band gap under pressure", "method": {"name": "r²SCAN, from cells of slightly less and more volume with the shape and atoms relaxed, at 0 K", "program": "dft", "known_error": "In our tests of r²SCAN on nine mostly stiff crystals without moments, the gap's dE/d ln V was on average 1.0 eV from the measured one and its dE/dP 7 meV per GPa, though a soft crystal's error per GPa can be many times that."}, "notes": ["The slopes leave out spin–orbit coupling, which can change them.", "The remaining notes are on the crystal's structure and ground state.", "The gap in r²SCAN is typically 20 to 30% too narrow, by our tests."], "values": {"gap_slope_with_pressure_meV_per_GPa": 32.9, "gap_slope_with_log_volume_eV": -4.31, "least_direct_gap_slope_with_log_volume_eV": -4.31, "hydrostatic_bulk_modulus_GPa": 131}, "structure": {"cell": {"a": 6.831, "b": 5.943, "c": 5.486}, "sites": [["Mg", "4b", 0.2492, 0.167, 0], ["In", "2a", 0, 0.335, 0.4988], ["Sb", "2a", 0, 0.6702, 0.9952], ["N", "2a", 0, 0.349, 0.1021], ["N", "2a", 0, 0.6778, 0.6319], ["N", "4b", 0.2355, 0.8337, 0.1176]], "relaxed_in": "r²SCAN", "starting_structure": "a calculated one from the Alexandria database"}, "ground_state": {"method": "r²SCAN", "program": "dft", "energy_above_hull_meV_per_atom": 7, "band_gap_eV": 1.53, "band_gap_with_spin_orbit_eV": 1.54, "magnetic_order": "none"}, "notes_on_the_results": {"notes": ["With 2% less and more volume (steps of 0.02 in ln V), and the shape and atoms relaxed, the pressure changes by +2.73 and −2.51 GPa, which is a bulk modulus of 131 GPa. Each 1% of volume changes a by 0.29%, b by 0.35% and c by 0.36%.", "The r²SCAN gap changes by +87 meV when squeezed and by −86 meV when stretched, so dE/d ln V is −4.31 eV and dE/dP is 32.9 meV per GPa.", "The gap stays direct, so the least direct gap has nearly the same slope."]}, "run_times": {"this_property": ["r²SCAN relaxation in a fixed cell, 6 runs (16 atoms, 160 k-points): from 30 s (2 steps) to 79 s (5 steps) on 16 vCPUs, summing to 5.0 min.", "r²SCAN single point with band energies, 3 runs (16 atoms, 48 k-points, bands at 42 k-points): 30 to 42 s each on 4 vCPUs, summing to 1.9 min.", "Together these used 88 vCPU-minutes."]}}